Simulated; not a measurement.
{"formula": "Ni3PtZn4", "space_group": "Pmmm", "property": "relaxed structure and formation energy", "method": {"name": "r²SCAN", "program": "dft", "known_error": "On alloys and other crystals with few anions or none in our tests, it missed measured formation enthalpies by 0.05 eV per atom and volumes by 1.5% on average. Its competing phases and elements may have used any of our builds. Put on one zero, their energies agreed within 0.13 meV per atom in nine of ten, but about one magnetic run in fifty ended in another state."}, "notes": ["A learned potential took the relaxation's first steps, and DFT finished it. No distortion of lower symmetry was looked for, except any that an order of spins or orbitals brings, so the crystal may be unstable against one.", "The values with spin–orbit coupling rest on a further run, with no atom moved. All the others leave it out.", "The hull is built from a list of measured and predicted phases of these elements, in the same method. Most of those were relaxed by a learned potential and then loosely by DFT, which in a few left the potential's cell as it was.", "In our tests the cohesive energies of 22 transition metals missed by 0.4 eV per atom on average, and a compound carries its elements' errors in proportion.", "The states at the Fermi level are averaged over about 0.1 eV.", "A label such as Ni1 counts that element's sites, in the structure's order.", "The formation energy is relative to ferromagnetic fcc Ni, fcc Pt and hcp Zn.", "Our list of phases has no other structure of this formula, so none was compared."], "structure": {"cell": {"a": 3.344, "b": 3.841, "c": 7.658}, "sites": [["Ni", "1a", 0, 0, 0], ["Ni", "2r", 0, 0.5, 0.242], ["Pt", "1c", 0, 0, 0.5], ["Zn", "1f", 0.5, 0.5, 0], ["Zn", "1h", 0.5, 0.5, 0.5], ["Zn", "2s", 0.5, 0, 0.2382]], "relaxed_in": "r²SCAN", "before_relaxation": {"source": "a calculated one from the Alexandria database", "space_group": "Pmmm", "cell": {"a": 3.414, "b": 3.886, "c": 7.731}, "sites": [["Ni", "1a", 0, 0, 0], ["Ni", "2r", 0, 0.5, 0.2428], ["Pt", "1c", 0, 0, 0.5], ["Zn", "1f", 0.5, 0.5, 0], ["Zn", "1h", 0.5, 0.5, 0.5], ["Zn", "2s", 0.5, 0, 0.2388]]}}, "values": {"formation_energy_eV_per_atom": -0.339, "energy_above_hull_meV_per_atom": 15, "cohesive_energy_eV_per_atom": 3.53, "band_gap_eV": 0.0, "states_at_fermi_level_per_eV_per_atom": 0.27, "unenhanced_sommerfeld_coefficient_mJ_per_K2_per_mol_of_atoms": 0.64, "density_g_per_cm3": 10.68, "volume_Å3_per_atom": 12.29, "magnetic_order": "none", "formation_energy_with_spin_orbit_eV_per_atom": -0.332, "band_gap_with_spin_orbit_eV": 0.0, "states_at_fermi_level_with_spin_orbit_per_eV_per_atom": 0.27, "dimensions_of_bonding": 3, "is_polar": false, "nearest_neighbours_Å": {"Ni–Zn": 2.47, "Pt–Zn": 2.55}, "neighbours": {"Ni1": "8 Zn (4 at 2.47 and 4 at 2.55 Å) and 4 Ni at 2.67 Å [cuboctahedron]", "Ni2": "8 Zn (2 at 2.50, 4 at 2.55 and 2 at 2.59 Å), 2 Ni at 2.67 Å and 2 Pt at 2.76 Å [cuboctahedron]", "Pt": "8 Zn (4 at 2.55 and 4 at 2.61 Å) and 4 Ni at 2.76 Å [cuboctahedron]", "Zn1": "8 Ni (4 at 2.50 and 4 at 2.55 Å) and 4 Zn at 2.65 Å [cuboctahedron]", "Zn2": "4 Pt at 2.55 Å, 4 Ni at 2.59 Å and 4 Zn at 2.78 Å [cuboctahedron]", "Zn3": "6 Ni (2 at 2.47 and 4 at 2.55 Å), 2 Pt at 2.61 Å and 4 Zn (2 at 2.65 and 2 at 2.78 Å) [cuboctahedron]"}, "shortest_distances_of_other_pairs_Å": {"Pt–Pt": 3.34}, "lowest_mixture_of_other_formulas": [{"formula": "NiZn", "space_group": "P4/mmm", "share_of_atoms": 0.5, "formation_energy_eV_per_atom": -0.254, "structure_is_from": "the Materials Project"}, {"formula": "NiPtZn2", "space_group": "I4/mmm", "share_of_atoms": 0.5, "formation_energy_eV_per_atom": -0.454, "structure_is_from": "OQMD"}], "energy_above_that_mixture_meV_per_atom": 15}, "notes_on_the_results": {"notes": ["The relaxed crystal is itself among the listed phases, one from Alexandria.", "No lower state came from starting with parallel spins.", "Its electrons could fill whole bands, but these overlap the next by at least 1.55 eV."]}, "run_times": {"relaxation_and_ground_state": ["The learned potential PET-OMat, first guess at the structure, which DFT may not use (8 atoms): 9 s on 4 vCPUs (AMD EPYC).", "r²SCAN single point, 5 runs (8 atoms): from 9 s (336 k-points, light settings) to 19 s (880 k-points) on 4 vCPUs (AMD EPYC), summing to 71 s.", "r²SCAN relaxation, 2 runs (8 atoms): 8 s (360 k-points, 6 steps) and 15 s (880 k-points, 5 steps) on 16 vCPUs (AMD EPYC).", "r²SCAN single point with band energies (8 atoms, 448 k-points, bands at 350 k-points): 9 s on 16 vCPUs (AMD EPYC).", "r²SCAN single point with density of states (8 atoms, 216 k-points, 1,728-point k-mesh for the density of states): 19 s on 4 vCPUs (AMD EPYC).", "r²SCAN+SOC single point with density of states (8 atoms, 216 k-points, 1,728-point k-mesh for the density of states): 26 s on 16 vCPUs (AMD EPYC).", "Together these used 22 vCPU-minutes."]}}